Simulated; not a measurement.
{"step": "As• + H₂ → As–H + H", "site": "a dangling bond on As, backed by two Ga and one In", "place": "1.1 Å into the In₀.₅Ga₀.₅As from interface 2, the lower (110) face of In₀.₅Ga₀.₅As under Al₂O₃", "stack": "Al₂O₃ on In₀.₅Ga₀.₅As(110)", "series": ["a molecule that passivates one dangling bond and frees an H atom (at H120, a dangling bond on As, backed by two Ga and one In) in a stack of Al₂O₃ on In₀.₅Ga₀.₅As(110), by the molecule", "the step X• + H₂ → X–H + H (X is the site's own atom), at the dangling bonds in a stack of Al₂O₃ on In₀.₅Ga₀.₅As(110)"], "model": "The clean cell has 262 atoms and is 11.8 × 12.5 Å in the plane. It repeats 18 Å of In₀.₅Ga₀.₅As and 12 Å of amorphous Al₂O₃, with no vacuum. The cell is a periodic stack of 18 Å of In₀.₅Ga₀.₅As(110), at its own r²SCAN lattice in the plane, and 12 Å of amorphous Al₂O₃, of about 3.2 g/cm³. The alloy is ordered, with In and Ga in alternate (110) planes, and Ga in the outer ones. The channel's two faces have 8 Ga–O, 4 As–Al, 2 Ga–H and 2 As–H bonds. The film has just enough oxygen to close every shell. The learned potentials NEP89 and PET-MAD melted the film and cooled it over about 110 ps, with restraints that kept the faces' chosen bonds, the layers and a small dipole, and kept it from crystallising. It was chosen from several such quenches for a clean gap and a weak field in the channel, in r²SCAN. r²SCAN made and undid 12 defects in it, to let it settle, and relaxed its atoms and its period. A real interface has many local structures, and this is only one model. Its faces' As was allowed to bond to the film's metal but not to O, which sets a large dipole. Six As and two Ga atoms there are threefold. In HSE06 the film's bands, and probably its defects' levels with them, lie 1.5 eV lower against the channel than on a cation-terminated (001) face, and the barrier for electrons is 1.2 eV in place of 2.8. Measured barriers are nearer the latter.", "method": "Plane-wave PAW DFT in our DFT code, with waves that fade out about a cutoff of 510 eV and end at 561, the one k-point (¼, ¼, ¼) and 0.01 eV of Gaussian smearing. A model of springs sketched routes for this step, with its possible partners and the sides from which they meet. A learned potential followed those, and proposed 4 routes. The meta-GGA r²SCAN took a single point at each one's top, and relaxed the ends of each, with all atoms free in a fixed lattice. It ran a climbing-image nudged elastic band of five inner images on 1 of them. The values in the screened hybrid HSE06, the double range-separated hybrid HISS, the long-range corrected hybrid LC-ωPBE, r²SCAN+rVV10 and the GGA RPBE are single points on r²SCAN's structures. The periodic images of each stage's fitted dipole are removed by this study's own model of layered dielectrics. Every functional's start, top and end were solved with a search for lower electronic states. This is one step at one site of one model, and another mechanism can be lower. The energies have no vibrations, tunnelling or temperature.", "known_errors": "Against 10 measured activation energies of H₂'s reaction with dangling bonds and of the H's loss, with zero-point terms, HSE06 was 0.35 eV off on average (16% of their size). That missed our marks, but beat predicting no change between like cases. The others' mean misses were: HISS 0.36 eV (17%), r²SCAN 0.39 eV (18%). At the Si and Ge of a channel, its barriers counted from H₂ in the gas were on average 0.33 eV too low (21%), and its energies to free an H atom 0.48 eV too high (18%). Some of the measured barriers count from H₂ dissolved in the oxide, which could move that first error by 0.1 eV (6%) either way. Those are all in Si, SiGe, SiC or SiO₂, and no other material's, passivant's or step's energy was checked. In 162 cases drawn at random, a wider search from another seed found a top over 0.1 eV lower in r²SCAN for 11, by up to 1.05 eV (65% of its barrier). In 124 cases, VASP's r²SCAN barrier on the same structures differed by 0.01 eV on average (0.9%). A site alone was relaxed once from the clean stack's structure, with no search for lower forms. ", "notes": ["In r²SCAN the H that is given off ends bonded to In13 and As22, and not as a free atom.", "The hybrids' values are single points on r²SCAN's path.", "In r²SCAN another route's end, with the products placed otherwise, lies 0.10 eV under this one's, so the barrier from there is that much higher.", "In HSE06, HISS, r²SCAN, r²SCAN+rVV10 and RPBE the start has a hole in the stack's own bands, or on atoms further from the site. Its energy then may depend on this thin cell, so no barrier or reaction energy uses it.", "In HSE06, HISS, LC-ωPBE, r²SCAN, r²SCAN+rVV10 and RPBE the top has an electron in the stack's own bands, or on atoms further from the site. Its energy then may depend on this thin cell, so no barrier or reaction energy uses it.", "In LC-ωPBE the start has spin or a change of bonds elsewhere in the stack. Its energy then depends on this thin cell, so no barrier or reaction energy uses it.", "In RPBE the end has an electron in the stack's own bands, or on atoms further from the site. Its energy then may depend on this thin cell, so no barrier or reaction energy uses it."], "conventions": "The reaction energy is the end's less the start's. Each is this route's own local minimum, with the reactants or the products side by side, and their lowest form can lie well under it. Atoms keep their numbers in the clean stack, but for added ones and the site's own H, which follow those, and z runs across the layers. Each near atom is given in one periodic image, so a bond may cross the cell's edge. An IAO charge is an atom's charge in our DFT code's intrinsic atomic orbitals.", "bonds_in_r²SCAN": {"broken": ["In13–As22", "H263–H264"], "formed": ["As9–H263", "In13–H264", "As22–H264"]}, "paths": {"r²SCAN": {"distance_along_it_angstrom": [0.0, 0.43, 0.95, 1.37, 1.88, 2.43, 2.93], "uncorrected_energy_eV": [0.0, 0.07, 0.2, 0.46, 0.6, 0.48, 0.43], "lengths_angstrom": {"As9–H263": [2.36, 2.27, 1.94, 1.67, 1.54, 1.52, 1.51], "In13–As22": [2.65, 2.67, 2.72, 2.77, 3.01, 3.37, 3.54], "In13–H264": [2.81, 2.72, 2.7, 2.63, 2.37, 2.21, 2.12], "As22–H264": [2.48, 2.29, 2.04, 1.69, 1.54, 1.53, 1.54], "H263–H264": [0.75, 0.75, 0.81, 1.14, 1.67, 2.11, 2.41]}}}, "hydrogen's_vibrations_in_r²SCAN": {"moving_atoms_with_all_others_held": ["H263", "H264"], "harmonic_modes_per_cm": {"start": [366, 433, 649, 682, 704, 4136], "top": [279, 509, 592, 675, 1773, 1975], "end": [459, 562, 583, 640, 1846, 2173]}, "note": "The top's unstable mode needs atoms that are held here, so it isn't among these, and the top's zero-point term keeps a mode too many.", "zero_point_energy_to_add_eV": {"barrier": {"H": -0.072, "D": -0.051}, "reverse_barrier": {"H": -0.029, "D": -0.02}, "reaction_energy": {"H": -0.044, "D": -0.031}}}, "electrons_in_HSE06": {"gap of In₀.₅Ga₀.₅As, eV": 0.52, "start": {"iao_charges": {"H263": 0.01, "H264": -0.02, "As9": -0.23}, "hirshfeld_spins": {"As6": 0.05, "As26": 0.03, "As17": 0.03, "As31": 0.03}}, "top": {"iao_charges": {"H263": 0.02, "H264": 0.0, "As9": -0.12}, "hirshfeld_spins": {"In13": 0.14, "Ga2": 0.07, "Ga10": 0.06, "As12": 0.06}}, "end": {"iao_charges": {"H263": 0.04, "H264": -0.03, "As9": -0.11}, "hirshfeld_spins": {"In13": 0.18, "Ga2": 0.18, "As22": 0.07, "Ga28": 0.04}, "localised orbitals over the valence edge of In₀.₅Ga₀.₅As": [{"eV": 1.09, "spin": "up", "filling": 1.0, "largest_shares": {"Ga2": 0.17, "In13": 0.14, "H264": 0.07, "As22": 0.05}}]}}, "ends_in_r²SCAN": {"start": [{"atom": "H263", "bonds_angstrom": {"H264": 0.748}}, {"atom": "H264", "bonds_angstrom": {"H263": 0.748}}, {"atom": "As9", "bonds_angstrom": {"Ga8": 2.448, "Ga10": 2.515, "In19": 2.611}, "bond_angles_degrees": [101.3, 102.2, 108.0]}], "end": [{"atom": "H263", "bonds_angstrom": {"As9": 1.513}}, {"atom": "H264", "bonds_angstrom": {"As22": 1.545, "In13": 2.125}, "bond_angles_degrees": [149.5]}, {"atom": "As9", "bonds_angstrom": {"H263": 1.513, "Ga8": 2.488, "Ga10": 2.537, "In19": 2.676}, "bond_angles_degrees": [76.8, 78.4, 80.3, 112.6, 113.5, 122.2]}]}, "near_atoms_in_r²SCAN_angstrom": {"start": {"H264": [-0.75, 0.66, 0.54], "As22": [0.44, -1.5, 0.24], "H263": [-1.2, 0.6, -0.05], "In13": [2.03, 0.62, 0.1], "As20": [0.48, 2.77, 0.24], "Ga10": [-1.19, -1.54, -1.64], "Ga36": [-0.99, -1.44, 2.28], "As9": [-2.54, 0.55, -1.99], "Ga8": [-1.05, 2.47, -1.68], "As31": [-2.4, 0.67, 2.33], "O121": [0.05, -1.6, -3.29], "Ga34": [-0.99, 2.75, 2.28], "O170": [0.2, 1.71, -3.28], "Al152": [0.2, 0.05, -4.02], "In15": [2.1, -3.52, 0.01], "As3": [3.51, 0.69, -2.07], "In19": [-3.97, 0.66, 0.19], "O133": [-1.42, 0.05, -4.87], "As12": [-2.66, -3.43, -2.17], "Al143": [-2.63, 1.36, -5.0], "O119": [-2.5, 3.03, -4.53], "O228": [-4.32, 0.93, -4.59], "Al149": [-4.81, -0.7, -5.12]}, "top, those over 0.1 Å from the start": {"H264": [0.0, 0.0, 0.0], "As22": [0.23, -1.51, 0.23], "H263": [-1.5, 0.58, -0.44], "In13": [2.26, 0.7, 0.13], "Ga10": [-1.31, -1.75, -1.75], "Ga36": [-1.11, -1.42, 2.34], "As9": [-2.4, 0.56, -1.68], "Ga8": [-0.98, 2.61, -1.73], "As3": [3.56, 0.79, -2.13], "In19": [-4.16, 0.71, 0.3], "As12": [-2.82, -3.56, -2.3], "O228": [-4.25, 0.91, -4.5]}, "end, those over 0.1 Å from the start": {"H264": [0.74, -0.37, -0.07], "As22": [0.13, -1.76, 0.23], "H263": [-1.49, 0.52, -0.3], "In13": [2.38, 0.97, 0.06], "Ga10": [-1.3, -1.77, -1.76], "Ga36": [-1.16, -1.41, 2.35], "As9": [-2.32, 0.54, -1.56], "Ga8": [-0.95, 2.61, -1.74], "As3": [3.62, 0.85, -2.19], "In19": [-4.21, 0.72, 0.32], "As12": [-2.82, -3.57, -2.29], "O228": [-4.24, 0.9, -4.5]}}, "run_times": ["r²SCAN relaxation in our DFT code (262 atoms): 150 s on 16 vCPUs (AMD EPYC).", "r²SCAN single point with a search for lower states in our DFT code, 5 runs (261 to 263 atoms): 126 to 460 s each on 32 vCPUs (AMD EPYC, Intel Xeon).", "sketches of the reaction's routes from a model of springs: 2 s on 2 vCPUs (AMD EPYC).", "searches for saddles and their ends with a learned potential, and not DFT (263 atoms): 60 s on one shared H100.", "r²SCAN single point in our DFT code, 4 runs (263 atoms): 72 to 150 s each on 32 vCPUs (AMD EPYC, Intel Xeon).", "r²SCAN relaxation of a reaction's end in our DFT code, 6 runs (261 to 263 atoms): 307 to 742 s each on 32 vCPUs (AMD EPYC, Intel Xeon).", "r²SCAN relaxation of a reaction's end in our DFT code, 3 runs (263 atoms): 17 to 32 s each on one H100.", "r²SCAN elastic band in our DFT code (263 atoms): 2,197 s on 32 vCPUs (AMD EPYC).", "HSE06 single point with a search for lower states in our DFT code, 2 runs (262 to 263 atoms): 877 to 987 s each on 60 vCPUs (AMD EPYC).", "HSE06 single point with a search for lower states in our DFT code, 3 runs (261 to 263 atoms): 57 to 61 s each on one H100.", "HISS single point with a search for lower states in our DFT code, 5 runs (261 to 263 atoms): 70 to 76 s each on one H100.", "RPBE single point with a search for lower states in our DFT code, 5 runs (261 to 263 atoms): 214 to 461 s each on 32 vCPUs (AMD EPYC 9755, Intel Xeon).", "r²SCAN+rVV10 single point with a search for lower states in our DFT code, 5 runs (261 to 263 atoms): 271 to 582 s each on 32 vCPUs (AMD EPYC 9755, Intel Xeon).", "LC-ωPBE single point with a search for lower states in our DFT code, 5 runs (261 to 263 atoms): 126 to 262 s each on one H100.", "r²SCAN displacements of hydrogen in our DFT code, 3 runs (263 atoms): 505 to 2,088 s each on 32 vCPUs (AMD EPYC, Intel Xeon)."]}